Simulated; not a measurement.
{"formula": "InGa3N4", "space_group": "P-43m", "property": "pair of antisites", "of": {"defect": "Ga and In on each other's sites", "charge": 0}, "method": {"name": "r²SCAN supercell, relaxed in a fixed cell", "program": "dft", "known_error": "It wasn't checked against measurement; in our tests larger cells changed it by up to 0.52 eV, and may change it by more where the two atoms aren't neighbours or leave their sites."}, "notes": ["Two nearby atoms of unlike elements, from among Ga and In, were exchanged in a supercell of 72 atoms that repeats every 10.3 Å, and all atoms were relaxed in the fixed cell.", "Only the neutral defect was calculated, though in a crystal with a gap a charged one may cost less.", "The remaining notes are on the crystal's structure and ground state.", "The gap in r²SCAN is typically 20 to 30% too narrow, by our tests."], "values": {"energy_to_exchange_two_nearby_atoms_eV": -0.24}, "structure": {"cell": {"a": 4.623}, "sites": [["In", "1a", 0, 0, 0], ["Ga", "3c", 0, 0.5, 0.5], ["N", "4e", 0.2645, 0.2645, 0.2645]], "relaxed_in": "r²SCAN", "starting_structure": "a calculated one from the Alexandria database"}, "ground_state": {"method": "r²SCAN", "program": "dft", "energy_above_hull_meV_per_atom": 55, "magnetic_order": "none"}, "notes_on_the_results": {"notes": ["The pair is Ga–In (3.27 Å), whose exchange takes −0.24 eV. Since that is below zero, the crystal is lower with some atoms exchanged than in this order.", "The mean distance to the atoms that were nearest to each site goes from 1.97 to 2.14 Å with In on Ga's site (4 N) and from 2.12 to 1.96 Å with Ga on In's site (4 N).", "The crystal's gap in r²SCAN is 1.37 eV, and the swap leaves no level deep in it, and no free electrons or holes.", "A learned potential (PET-OMat) gave DFT its first guess, and found no other low minimum by pushing the atoms around this pair, leaving aside any in which it goes back."]}, "run_times": {"this_property": ["The learned potential PET-OMat, relaxations of a supercell with an antisite pair (72 atoms, 1 defect position): 26 s on 16 vCPUs (Intel Xeon).", "r²SCAN relaxation in a fixed cell (72 atoms, 9 k-points, 4 steps): 20 s on 16 vCPUs (AMD EPYC).", "r²SCAN relaxation in a fixed cell (72 atoms, 9 k-points, 4 steps): 51 s on 4 vCPUs (Intel Xeon 6975P-C).", "r²SCAN single point, 2 runs (72 atoms): 43 s (9 k-points, spin-polarised) and 71 s (3×3×3 k-mesh) on 16 vCPUs (AMD EPYC).", "r²SCAN single point (72 atoms, 9 k-points, spin-polarised): 4 s on one H100 GPU.", "r²SCAN single point, 2 runs (8 atoms): 3 s (81 k-points) and 17 s (243 k-points) on 4 vCPUs (Intel Xeon 6975P-C).", "Together these used 47 vCPU-minutes and 4 s of an H100.", "Its runs, timed or not, include those on the perfect crystal."]}}